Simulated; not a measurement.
{"fragment": "CH2CHCC", "formula": "C4H3", "face": "RhAl(110)", "about": "Part of a network of reactions for the thermal atomic layer deposition of RhAl on itself. The slab was cut from the crystal at rev-vdW-DF2's lattice (a = 2.990 Å), and is 6.4 Å thick, with its lowest 50% of atoms held and Al and Rh outermost. In rev-vdW-DF2 it had the lowest surface energy of 8 endings of 5 low-index faces that aren't polar, each in its smallest cell, at chemical potentials midway between those of the film's equilibria with its two neighbouring solids. In rev-vdW-DF2's tests of this slab with Cl, CO and an adatom, a finer k-mesh than the energies' moved an energy of adsorption by up to 0.04 eV (2.3%), a wider cell (where the site was the same) by 0.009 eV (0.5%), and more held layers by 0.06 eV (3.7%), where the percentages are of those energies' mean size.", "method": "Plane-wave PAW DFT. rev-vdW-DF2 made the structures and vibrations, from starts that learned potentials proposed, and r²SCAN+rVV10, optB88-vdW and RPBE are single points on those structures. optB88-vdW is close kin to rev-vdW-DF2, so their agreement shows little, and RPBE has no dispersion, so it binds large fragments too weakly. A star marks what is adsorbed. Each fragment is alone in its cell on a clean face, where a film that grows is crowded and rough. Energies are electronic, with no zero-point energy unless they say so. The slab is Al32Rh32, with its lowest 32 atoms held, in a cell of 1.01 nm² by 25 Å, with a dipole correction. Its k-mesh is 2×2 shifted for structures and 3×3 for energies, which are extrapolated from a Gaussian smearing of 0.2 eV. Each energy had a search for lower electronic states. rev-vdW-DF2's also tested for a magnet, and the other methods have spin only where it found one. Free molecules and solids were relaxed in rev-vdW-DF2 too, in cells and meshes of their own, and each method has one cutoff for them and the slab. Atoms count as bonded within 1.22 times the sum of their covalent radii plus 0.1 Å, and hollows of different stacking aren't told apart. Wavenumbers are with the slab held still, so by the reduced mass the stretch of a bond to one of its atoms is too low, by up to about half where that atom is much the lighter.", "search": "The learned potential PET-MAD relaxed 112 starts, which were made by docking it at random sites. It then tried 64 changes to the lowest. Another learned potential relaxed 144 more starts. DFT relaxed 5 of the proposed structures.", "known_errors": ["Against 9 binding energies of H, O and small molecules on Ru, Rh and Ir, derived from measurements, the mean absolute error was 0.33 eV (29% of the mean size) in rev-vdW-DF2, 0.49 (43%) in r²SCAN+rVV10, 0.33 (29%) in optB88-vdW and 0.29 (25%) in RPBE. In rev-vdW-DF2, all of them were too strong. RPBE's error is mostly that of NH₃ and two alkanes, which it binds too weakly or not at all. In rev-vdW-DF2, 7 differences between them of over 0.2 eV (0.61 on average) were 25% off, and 100% had the right sign. So rev-vdW-DF2 missed our pass mark (0.2 eV and 25%, with differences under 50% off and 85% right in sign). Trends between faces are barely tested. No measured case had a halogen, a precursor or a large ligand, or was on Mo or a compound.", "A random 75 early fragments were searched again, about three times as hard and from another seed. In rev-vdW-DF2 that found a state over 0.1 eV lower (3% of a mean formation energy) in 6 of them, by at most 0.8 eV. The larger ones among them had had about 50 to 65 starts on PET-MAD, where later ones have 112."], "first_starts_that_became_something_else_on_PET-MAD": {"CHCH2CC*": 1, "cyclo[CCCH(CH2)]*": 1}, "formation_energy_eV": {"reaction": "4 CH4(g) → CH2CHCC* + 6.5 H2(g)", "rev-vdW-DF2": 5.44, "r²SCAN+rVV10": 5.98, "optB88-vdW": 5.4, "RPBE": 6.56, "range": "1.16 eV, 20% of their mean size (0.58 eV without RPBE)", "signs": "agree"}, "in_rev-vdW-DF2": {"bonded": "C to 1 Al and 2 Rh (×2)", "bonds_to_the_slab_Å": {"C1–Al(s)": [1.93], "C1–Rh(s)": [2.19, 2.21], "C2–Rh(s)": [2.21, 2.46], "C2–Al(s)": [2.52]}, "own_bonds_Å": {"C1–C2": 1.32, "C2–C3": 1.44, "C3–H4": 1.1, "C3–C5": 1.34, "C5–H6": 1.09, "C5–H7": 1.09}, "bader_charge_e": -1.05, "bader_charges_e": {"C1": -0.79, "C2": -0.36, "C3": 0.01, "H4": 0.06, "C5": -0.04, "H6": 0.03, "H7": 0.04}, "work_function_eV": {"clean": 5.05, "with_it": 4.64}, "d_band_centre_of_the_bonded_atoms_when_clean_eV": -1.61, "largest_move_of_a_slab_atom_Å": 0.28, "wavenumbers_cm-1": "55 92 120 213 243 277 311 430 543 652 885 894 937 1060 1260 1380 1575 1641 3034 3047 3144", "poses_and_their_eV_above_it_on_the_structures_mesh": [["C to 1 Al and 2 Rh (×2)", 0.0], ["C to 1 Al and 2 Rh; C to 1 Rh", 0.01], ["C to 2 Al and 1 Rh; C to 2 Al; C to 1 Rh (×2)", 0.1], ["C to 2 Al and 1 Rh; C to 1 Al and 1 Rh; C to 1 Rh (×2)", 0.12]], "structure_Å": "C1 0.00 0.00 1.30; C2 -1.14 0.53 1.71; C3 -1.75 1.11 2.88; H4 -1.06 1.68 3.52; C5 -3.05 1.02 3.22; H6 -3.76 0.45 2.62; H7 -3.42 1.49 4.13; Al(s) 1.24 -0.91 0.14; Rh(s) -1.58 -0.66 -0.11; Rh(s) 0.06 1.66 -0.13; Al(s) -2.53 1.75 -0.01"}, "run_times": ["a search for a fragment's poses with the learned potential PET-MAD (71 atoms): 394 s on 16 vCPUs (AMD EPYC).", "relaxations with a learned potential, and not DFT (71 atoms): 16 s on one shared H100.", "rev-vdW-DF2 relaxation of a slab, 6 runs (64 to 71 atoms): 21 to 117 s each on 16 vCPUs (AMD EPYC, Intel Xeon).", "rev-vdW-DF2 single point on a slab, with a search for lower electronic states, 4 runs (64 to 71 atoms): 12 to 221 s each on 16 vCPUs (AMD EPYC).", "r²SCAN+rVV10 single point on a slab, with a search for lower electronic states, 2 runs (64 to 71 atoms): 72 to 266 s each on 16 vCPUs (AMD EPYC, Intel Xeon).", "optB88-vdW single point on a slab, with a search for lower electronic states, 2 runs (64 to 71 atoms): 21 to 187 s each on 16 vCPUs (AMD EPYC, Intel Xeon).", "RPBE single point on a slab, with a search for lower electronic states, 2 runs (64 to 71 atoms): 18 to 57 s each on 16 vCPUs (AMD EPYC, Intel Xeon).", "rev-vdW-DF2 force constants of an adsorbate by finite differences in the DFT code, 2 runs (71 atoms): 361 to 1,106 s each on 16 vCPUs (Intel Xeon)."]}